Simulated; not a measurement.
{"step": "Ru(CO)2* → Ru(CO)* + CO*", "face": "Ru(10-15)", "about": "Part of a network of reactions for the thermal atomic layer deposition of Ru on itself. The slab was cut from the crystal at rev-vdW-DF2's lattice (a = 2.711, c = 4.276 Å), and is 7.2 Å thick, with its lowest 50% of atoms held. It has narrow (0001) terraces, between steps of both close-packed sorts. In rev-vdW-DF2's tests of this slab with Cl, CO and an adatom, a finer k-mesh than the energies' moved an energy of adsorption by up to 0.01 eV (0.6%), a wider cell (where the site was the same) by 0.01 eV (0.6%), and more held layers by 0.13 eV (7.0%), where the percentages are of those energies' mean size.", "method": "Plane-wave PAW DFT in our DFT code. rev-vdW-DF2 made the structures and vibrations, from starts that learned potentials proposed, and r²SCAN+rVV10, optB88-vdW and RPBE are single points on those structures. optB88-vdW is close kin to rev-vdW-DF2, so their agreement shows little, and RPBE has no dispersion, so it binds large fragments too weakly. A star marks what is adsorbed. Each fragment is alone in its cell on a clean face, where a film that grows is crowded and rough. Energies are electronic, with no zero-point energy unless they say so. The slab is Ru80, with its lowest 40 atoms held, in a cell of 1.35 nm² by 25 Å, with a dipole correction. Its k-mesh is 2×2 shifted for structures and 3×3 for energies, which are extrapolated from a Gaussian smearing of 0.2 eV. Each energy had a search for lower electronic states. rev-vdW-DF2's also tested for a magnet, and the other methods have spin only where it found one. Wavenumbers are with the slab held still, so by the reduced mass the stretch of a bond to one of its atoms is too low, by up to about half where that atom is much the lighter. Reactants and products are each at their lowest found, and apart, from runs that aren't among those timed here. Atoms count as bonded within 1.22 times the sum of their covalent radii plus 0.1 Å, and hollows of different stacking aren't told apart.", "search": "The learned potential PET-MAD began 18 scans and 40 guesses with the bonds half made, and refined the lowest, which it also tried at 24 other places. Another learned potential climbed from 32 copies of the lowest tops. DFT tried 4 of the lowest paths, and a lower one may exist. Moves between sites and conformers are taken to be faster than the step. One calculator jumped between all these structures, which is the likely cause of any warning on its trajectory's energy.", "known_errors": ["Against 15 barriers of small molecules on Ru, Rh, Ir and NiAl, derived from measurements (three are those of functionals that match molecular beams, one of them RPBE), the mean absolute error was 0.41 eV (46% of the mean size) in rev-vdW-DF2, 0.50 (55%) in r²SCAN+rVV10, 0.35 (39%) in optB88-vdW and 0.16 (18%) in RPBE. On average rev-vdW-DF2 put the 7 from the gas 0.56 eV (77%) too low, the 5 splittings on the surface 0.29 eV (31%) too low and the 3 recombinations 0.28 eV (22%) too high. In rev-vdW-DF2, 29 differences between them of over 0.2 eV (0.87 on average) were 58% off, and 86% had the right sign. So rev-vdW-DF2 missed our pass mark (0.2 eV and 25%, with differences under 50% off and 85% right in sign). RPBE met it. Trends between faces are barely tested. No measured case had a halogen, a precursor or a large ligand, or was on Mo or a silicide.", "In all 26 whole reactions that were checked against tabulated enthalpies (of metal halides, carbonyls and RuO₄), all four methods put the way from the gaseous precursor to the film too far uphill, by a mean 1.6 to 1.9 eV a molecule (47% to 57% of the mean size). Their spread doesn't show this error, and how it's shared among the steps is unknown.", "A random 162 steps were searched again on PET-MAD alone, about three times as hard and from another seed. In rev-vdW-DF2 its top was over 0.1 eV lower (about 14% of a typical barrier) in 24, and that much higher in 11. Only 10 of the lower ones were converged saddles that lead to the products, and those were at most 0.5 eV lower.", "As a test of the program alone, VASP made r²SCAN+rVV10 single points on the same structures for 1099 steps of smaller fragments without spin. Its barriers differed from our DFT code's by a mean 0.004 eV (0.6% of their mean size), and by at most 0.03."], "outcome": "The top is a saddle that was converged on DFT's forces, with a negative curvature along its mode. DFT relaxations from its two sides gave the structures before and after it. Those could stop at 0.05 eV/Å, so either may be a shelf and no true minimum.", "top_above_the_reactants_eV": {"rev-vdW-DF2": 0.05, "r²SCAN+rVV10": 0.03, "optB88-vdW": 0.02, "RPBE": 0.01, "range": "0.04 eV, of values near zero (0.03 eV without RPBE)"}, "reaction_energy_eV": {"rev-vdW-DF2": -0.23, "r²SCAN+rVV10": -0.3, "optB88-vdW": -0.16, "RPBE": 0.05, "range": "0.35 eV, 189% of their mean size (0.14 eV without RPBE)", "signs": "differ, but only by RPBE's"}, "rates": {"about": "By transition-state theory, at kT/h over the highest in free energy of the top and the two sides, with no tunnelling, diffusion or count of equivalent paths. Where two fragments meet, a constant is per site, and is to be multiplied by both coverages. The adsorbate's atoms vibrate harmonically on a rigid slab, with imaginary modes and those under 50 cm⁻¹ raised to that, which understates the entropy of what is loosely bound.", "°C": [200, 300, 400], "forward": {"rev-vdW-DF2_zero_point_change_to_the_top_eV": 0.01, "rev-vdW-DF2_prefactor_over_the_top_at_300_°C_per_s": "2.9e+12", "log10_rate_constant_per_s": {"rev-vdW-DF2": [11.8, 12.0, 12.0], "r²SCAN+rVV10": [12.1, 12.2, 12.2], "optB88-vdW": [12.1, 12.2, 12.2], "RPBE": [11.8, 11.9, 12.0], "range": [0.3, 0.3, 0.2], "range_without_RPBE": [0.3, 0.2, 0.2]}}, "backward": {"rev-vdW-DF2_zero_point_change_to_the_top_eV": 0.01, "rev-vdW-DF2_prefactor_over_the_top_at_300_°C_per_s": "2.1e+13", "log10_rate_constant_per_s": {"rev-vdW-DF2": [10.1, 10.7, 11.1], "r²SCAN+rVV10": [9.7, 10.3, 10.8], "optB88-vdW": [11.2, 11.6, 11.9], "RPBE": [13.0, 13.1, 13.1], "range": [3.3, 2.8, 2.3], "range_without_RPBE": [1.5, 1.3, 1.1]}}}, "in_rev-vdW-DF2": {"apart": {"Ru(CO)2*": "Ru to 5 Ru; C to 1 Ru; C to 2 Ru", "Ru(CO)*": "Ru to 5 Ru; C to 2 Ru", "CO*": "C to 3 Ru; O to 2 Ru"}, "along_the_path": {"before": {"eV_against_the_top_on_the_structures_mesh": -0.05, "parting_Ru1–C4_Å": 2.06, "bonded": "Ru to 5 Ru; C to 1 Ru; C to 2 Ru"}, "top": {"eV_against_the_top_on_the_structures_mesh": 0.0, "parting_Ru1–C4_Å": 2.24, "bonded": "Ru to 5 Ru; C to 1 Ru (×2)"}, "after": {"eV_against_the_top_on_the_structures_mesh": -0.07, "parting_Ru1–C4_Å": 3.14, "bonded": "Ru to 5 Ru; C to 1 Ru (×2)"}}, "at_the_top": {"bonds_to_the_slab_Å": {"Ru1–Ru(s)": [2.51, 2.52, 2.62, 2.67, 2.68], "C2–Ru(s)": [2.01], "C4–Ru(s)": [1.94]}, "own_bonds_Å": {"Ru1–C2": 2.07, "C2–O3": 1.19, "Ru1–C4": 2.24, "C4–O5": 1.18}, "bader_charge_e": -0.59, "bader_charges_e": {"Ru1": 0.22, "C2": 0.67, "O3": -1.09, "C4": 0.67, "O5": -1.07}, "work_function_eV": {"clean": 4.87, "with_it": 5.33}, "d_band_centre_of_the_bonded_atoms_when_clean_eV": -1.45, "largest_move_of_a_slab_atom_Å": 0.14, "wavenumbers_cm-1": "35i 44 98 121 131 147 200 206 340 366 385 387 398 1756 1806", "structure_Å": "Ru1 0.00 0.00 0.60; C2 -1.91 -0.31 1.34; O3 -2.32 -0.45 2.45; C4 1.73 0.89 1.70; O5 1.75 0.70 2.87; Ru(s) -0.21 1.41 -1.47; Ru(s) 0.09 -1.40 -1.48; Ru(s) -2.31 -0.24 -0.62; Ru(s) 2.02 1.60 -0.08; Ru(s) 2.32 -1.11 -0.13"}}, "notes": ["In RPBE the top lies below the reactants or the products, so the barrier is only the rise to the higher of those."], "run_times": ["a search for a fragment's poses with the learned potential PET-MAD (85 atoms): 874 s on 16 vCPUs (Intel Xeon).", "a search for a step's saddles with the learned potential PET-MAD (85 atoms): 726 s on 16 vCPUs (Intel Xeon).", "rev-vdW-DF2 search for a saddle and its ends in our DFT code, with the learned potential PET-MAD choosing the steps, 2 runs (85 atoms): 952 to 1,339 s each on 16 vCPUs (AMD EPYC, Intel Xeon).", "rev-vdW-DF2 relaxation of a slab in our DFT code (80 atoms): 45 s on 16 vCPUs (AMD EPYC).", "rev-vdW-DF2 single point on a slab in our DFT code, with a search for lower electronic states, 3 runs (80 to 85 atoms): 31 to 652 s each on 16 vCPUs (AMD EPYC, Intel Xeon).", "r²SCAN+rVV10 single point on a slab in our DFT code, with a search for lower electronic states, 2 runs (80 to 85 atoms): 170 to 228 s each on 16 vCPUs (AMD EPYC).", "optB88-vdW single point on a slab in our DFT code, with a search for lower electronic states, 2 runs (80 to 85 atoms): 45 to 76 s each on 16 vCPUs (AMD EPYC).", "RPBE single point on a slab in our DFT code, with a search for lower electronic states, 2 runs (80 to 85 atoms): 39 to 218 s each on 16 vCPUs (AMD EPYC, Intel Xeon).", "searches for saddles and their ends with a learned potential, and not DFT (85 atoms): 53 s on one shared H100.", "rev-vdW-DF2 force constants of an adsorbate by finite differences in our DFT code (85 atoms): 697 s on 16 vCPUs (AMD EPYC)."]}